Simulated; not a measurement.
{"formula": "Ni2MnSnO6", "space_group": "R3", "property": "surface energy and band edges", "of": {"face": "(0 0 0 1)", "terminations": ["Mn, with 3 O at 0.94 Å beneath it as cut", "Ni, with 3 O at 0.84 Å and Sn at 1.77 Å beneath it as cut"]}, "method": {"name": "r²SCAN+U (U = 2.4 eV on Ni and 1.7 eV on Mn) on a slab, with HSE06 for the band edges that are marked so", "program": "dft"}, "notes": ["The cut breaks 13.4 Mn–O (1.96 Å) and 13.4 Ni–O (2.11 Å) bonds per nm², for the two new faces together.", "The slab's two sides differ, so its energy and stress are their means, and any pair of numbers is in the order of the terminations.", "With a U, the d or f electrons at a face may have several states, and no other was sought.", "The slab is bare and stoichiometric. A learned potential (PET-OMat) chose its cut and starting positions, from which r²SCAN+U relaxed it, with its middle held.", "The values leave out spin–orbit coupling.", "The remaining notes are on the crystal's structure and ground state.", "In our tests on oxides, the gap in r²SCAN with a U missed measured ones by 0.5 eV on average, and was about as often too wide as too narrow.", "r²SCAN+U can choose the wrong magnetic order, or give one to a crystal that really has none."], "caution": "Some of these results are doubtful; see the notes after them.", "structure": {"cell": {"a": 5.086, "c": 13.675}, "sites": [["Ni", "3a", 0, 0, 0], ["Ni", "3a", 0, 0, 0.4973], ["Mn", "3a", 0, 0, 0.699], ["Sn", "3a", 0, 0, 0.204], ["O", "9b", 0.0331, 0.6931, 0.7674], ["O", "9b", 0.0436, 0.3721, 0.2722]], "relaxed_in": "r²SCAN+U (U = 2.4 eV on Ni and 1.7 eV on Mn)", "starting_structure": "a calculated one from the Alexandria database", "slab": {"atoms": 50, "thickness_A": 22.8, "surface_cell": {"a": 5.09, "b": 5.09, "gamma": 120.0}}}, "values": {"mean_surface_energy_J_per_m2": null, "ionisation_energy_eV": null, "electron_affinity_eV": null}, "ground_state": {"method": "r²SCAN+U", "program": "dft", "energy_above_hull_meV_per_atom": 64, "magnetic_order": "ferrimagnetic"}, "notes_on_the_results": {"notes": ["Those differ slightly, which adds to the error of any difference between the runs, and can by itself fail a check.", "The slab, or the cell that it's set against, may not have kept the crystal's state of spins and orbitals, since the slab has under a quarter of that cell's gap. So its figures are unreliable, and none is given as a value."], "on_the_method": {"known_error": "None applies, since it gives no value."}}, "run_times": {"this_property": ["The learned potential PET-OMat, first guess at the structure, which DFT may not use (10 atoms): 10 s on 4 vCPUs (Intel Xeon).", "The learned potential PET-OMat, screening and relaxations of candidate slabs, 3 runs (at most 96 atoms): from 81 s (1 face) to 3.9 min (14 faces) on 16 vCPUs (AMD EPYC), summing to 6.6 min.", "r²SCAN+U single point, 19 runs (spin-polarised): from 23 s (30 atoms, 16 k-points, cell with vacuum) to 12 min (50 atoms, 110 k-points, cell with vacuum) on 16 vCPUs, summing to 53 min.", "r²SCAN+U single point, 4 runs (spin-polarised): from 51 s (10 atoms, 96 k-points) to 98 s (30 atoms, 16 k-points, cell with vacuum) on 4 vCPUs (Intel Xeon), summing to 4.3 min.", "r²SCAN+U relaxation in a fixed cell, 9 runs (spin-polarised, cell with vacuum): from 35 s (30 atoms, 16 k-points, 5 steps) to 3.5 min (50 atoms, 64 k-points, 5 steps) on 16 vCPUs, summing to 15 min.", "r²SCAN+U single point with band energies (50 atoms, 110 k-points, bands at 38 k-points, spin-polarised, cell with vacuum): 14 min on 16 vCPUs (Intel Xeon).", "r²SCAN+U single point with band energies (10 atoms, 4×4×4 k-mesh, bands at 1 k-point, spin-polarised): 20 s on 4 vCPUs (Intel Xeon).", "HSE06 single point with band energies (10 atoms, 4×4×4 k-mesh, bands at 3 k-points, spin-polarised): 32 s on 16 vCPUs (AMD EPYC).", "HSE06 single point, 4 runs (30 atoms, 16 k-points, spin-polarised, cell with vacuum): 2.6 to 16 min each on 16 vCPUs, summing to 25 min.", "r²SCAN+U relaxation in a fixed cell, 3 runs (spin-polarised, cell with vacuum): from 2.9 min (30 atoms, 16 k-points, 4 steps) to 12 min (50 atoms, 64 k-points, 5 steps) on 16 vCPUs, summing to 23 min.", "r²SCAN+U single point, 2 runs (121 k-points, spin-polarised, cell with vacuum): 7.8 min (30 atoms) and 36 min (50 atoms) on 16 vCPUs (Intel Xeon).", "r²SCAN+U single point (30 atoms, 16 k-points, spin-polarised, cell with vacuum): 6.5 min on 4 vCPUs (Intel Xeon).", "Together these used 49 vCPU-hours.", "These runs were for 4 cuts of its faces together."]}}